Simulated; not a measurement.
{"formula": "CaMg2Ag2Sn2", "space_group": "R-3m", "property": "Bader charges", "method": {"name": "r²SCAN, with Bader's analysis of the density", "program": "our DFT code", "known_error": "In our tests on over 100 crystals, our DFT code's and VASP's mean charges of an element differed by 0.01 e in the median, and by about 0.3 e at most, in perchlorates, where our DFT code's match a calculation with all the electrons."}, "notes": ["A Bader charge is not an oxidation state: in a salt it's usually smaller, and in an alloy it also counts how the atoms share the space.", "Our own script averages the atoms' charges, and gives any maximum of the density on a bond between two like atoms of a non-metal or metalloid to those atoms.", "Electrons between the atoms, as in an electride, count as an atom's unless the density has a maximum there.", "The values leave out spin–orbit coupling."], "values": {"mean_charges_e": {"Ca": 1.41, "Mg": 1.53, "Ag": -0.93, "Sn": -1.3}, "mean_basin_volumes_Å3": {"Ca": 16.0, "Mg": 6.9, "Ag": 27.2, "Sn": 38.7}}, "structure": {"cell": {"a": 4.696, "c": 25.384}, "sites": [["Ca", "3a", 0, 0, 0], ["Mg", "6c", 0, 0, 0.1373], ["Ag", "6c", 0, 0, 0.4379], ["Sn", "6c", 0, 0, 0.2572]], "relaxed_in": "r²SCAN", "starting_structure": "a calculated one from the Alexandria database"}, "ground_state": {"method": "r²SCAN", "program": "our DFT code", "energy_above_hull_meV_per_atom": 15, "magnetic_order": "none"}, "run_times": {"this_property": ["Our DFT code, r²SCAN single point with Bader charges (7 atoms, 578 k-points): 18 s on 4 vCPUs (AMD EPYC)."]}}